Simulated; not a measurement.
{"formula": "Ce7Ni3", "space_group": "P6_3mc", "property": "a first look at the mean thermal expansion and, from orthorhombic up, each axis's", "method": {"name": "quasi-harmonic phonons in a learned potential, starting from the crystal as relaxed in r²SCAN", "program": "the learned potential PET-OMat", "settings": {"potential": "PET-OMat"}, "run_in": "PET-OMat", "by_quantity": ["bulk modulus: PET-OMat, Reuss's bound at 300 K, on a structure that the potential relaxed and DFT didn't", "Grüneisen parameter: PET-OMat, quasi-harmonic to first order, on a structure that the potential relaxed and DFT didn't, at 300 K", "heat capacity: PET-OMat, quasi-harmonic to first order, at constant pressure, on a structure that the potential relaxed and DFT didn't, at 300 K", "linear thermal expansion: PET-OMat, quasi-harmonic to first order, on a structure that the potential relaxed and DFT didn't, at 300 K; a mean over directions", "mean linear thermal expansion: PET-OMat, quasi-harmonic to first order, on a structure that the potential relaxed and DFT didn't; a mean over directions"], "in_general": "The potential, not DFT, relaxes the crystal, whose phonons are calculated with it pulled and pushed. Grüneisen's relation gives the expansion, at the volume of 0 K. A potential's phonons can change erratically with strain. Which axis expands most is often wrong. The potential gives the forces and stresses. Our own scripts relax the crystal and take its compliance and force constants by finite differences, phonopy interpolates those, and the scripts sum over the modes.", "caveats": ["This first-order formula was chosen here over the full quasi-harmonic one because it matched measured expansions better, and this crystal may have been among those compared."]}, "caution": "Some of these results are doubtful; see the notes after them.", "values": {"mean_linear_thermal_expansion_at_300_K_by_a_learned_potential_in_10⁻⁶/K": 9.3, "mean_linear_thermal_expansion_from_300_to_1000_K_by_a_learned_potential_in_10⁻⁶/K": 9.5, "mean_Grüneisen_parameter_at_300_K_by_a_learned_potential": 0.7, "thermal_pressure_coefficient_at_300_K_by_a_learned_potential_in_MPa/K": 1.22, "Reuss_bulk_modulus_at_300_K_by_a_learned_potential_in_GPa": "42.7 (and 43.8 at 0 K without vibrations)", "heat_capacity_at_constant_pressure_at_300_K_by_a_learned_potential_in_J/(K·mol_of_atoms)": 24.7, "thermal_expansion_along_a_at_300_K_by_a_learned_potential_in_10⁻⁶/K": 17.5, "thermal_expansion_along_b_at_300_K_by_a_learned_potential_in_10⁻⁶/K": 17.5, "thermal_expansion_along_c_at_300_K_by_a_learned_potential_in_10⁻⁶/K": -7.0}, "structure": {"cell": {"a": 9.637, "c": 6.132}, "sites": [["Ce", "2b", "1/3", "2/3", 0], ["Ce", "6c", 0.1268, 0.8732, 0.2071], ["Ce", "6c", 0.4585, 0.5415, 0.4916], ["Ni", "6c", 0.1863, 0.8137, 0.7433]], "relaxed_in": "r²SCAN", "starting_structure": "a measured one from the Crystallography Open Database"}, "notes_on_the_results": {"notes": ["Thermal expansion, quasi-harmonic to first order, in the learned potential PET-OMat, which learned PBE. The potential itself relaxed the crystal, to 23.41 Å³ per atom, and every value here is for that structure, which DFT didn't relax. The phonons are on a dense mesh, with the crystal pulled and pushed a little. The axes are those of its cell in P6_3mc, with a = 9.50 and c = 5.99 Å. The values along them are very unsure: the length of our pulls alone can part two equivalent directions by 10 × 10⁻⁶/K, as it did when hcp Zr was treated as orthorhombic. It leaves out electrons, spins, defects, melting and other changes of phase, and any anharmonicity beyond the modes' shift with strain. PET-OMat takes no spins as input, and learned mostly from parallel ones.", "At 300 K the mean linear coefficient is 9.3 × 10⁻⁶/K: 17.5 across c and −7.0 along c. The mean coefficient is 7.8 at 100 K, 9.1 at 200 K, 9.4 at 400 K, 9.5 at 500 K, 9.5 at 700 K and 9.5 at 1000 K, and averages 9.5 from 300 to 1000 K. The modes and the stiffness are kept as at 0 K, so a real crystal's coefficient usually rises further when hot.", "At 300 K the coefficient is the mean Grüneisen parameter, 0.70, times the heat capacity, 1.74 J/(K cm³), over three times the bulk modulus, 43.5 GPa by Reuss's bound, all at the volume that zero-point motion gives at 0 K. The first two multiply to the thermal pressure coefficient, by which the pressure rises at fixed volume: 1.22 MPa/K.", "The lowest third of the modes, at 50 cm⁻¹ on average and with 90% of their kinetic energy on Ce, have a Grüneisen parameter of 0.01, and add 0.1 × 10⁻⁶/K to the mean coefficient. For the middle third (80 cm⁻¹, 84% on Ce) those are 0.75 and 3.3, and for the highest (124 cm⁻¹, 64% on Ni) 1.36 and 5.9.", "If the cell were held, the thermal pressure would grow by 1.41 across c and 0.58 along c, in MPa/K. The compliances that turn that into strain, at the volume of 0 K, are S₁₁ + S₁₂ = 14.9, S₁₃ = −6.03 and S₃₃ = 17.4 per TPa.", "Zero-point motion changes the static crystal's volume by +0.22%, and warming to 300 K by a further +0.66%. That takes the bulk modulus from the static crystal's 43.8 GPa to 42.7. The heat capacity at 300 K is 24.6 J/(K·mol of atoms) at constant volume, and 24.7 at constant pressure."], "on_the_method": {"caveats": ["The phonons are on a dense mesh, with the crystal pulled and pushed a little. The axes are those of its cell in P6_3mc, with a = 9.50 and c = 5.99 Å. The values along them are very unsure: the length of our pulls alone can part two equivalent directions by 10 × 10⁻⁶/K, as it did when hcp Zr was treated as orthorhombic. It leaves out electrons, spins, defects, melting and other changes of phase, and any anharmonicity beyond the modes' shift with strain."]}}, "run_times": {"this_calculation": ["The learned potential PET-OMat, relaxation (20 atoms): 8 s on 4 vCPUs (Intel Xeon).", "The learned potential PET-OMat, relaxation, and quasi-harmonic phonons in supercells (20-atom unit cell): 90 s on 4 vCPUs (Intel Xeon).", "Together these used 6.5 vCPU-minutes."]}}